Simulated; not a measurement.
{"defect": "a vacancy of O", "place": "7.0 Å from the electrode's outer plane at interface 2, in the monoclinic HfO₂", "stack": "monoclinic HfO₂(010) between TiN(001) electrodes with 7.5 more O per nm²", "series": ["A vacancy of O (4-fold in the interior), in a stack of monoclinic HfO₂(010) between TiN(001) electrodes with 7.5 more O per nm², by its depth"], "model": "The clean cell has 304 atoms and an area of 107 Å², with sides of 10.6 and 10.7 Å. It repeats the electrode and the oxide with no vacuum, so it's a shorted capacitor with two interfaces, whose outer planes of metal are 21.9 Å apart. The electrode is 5 atomic planes of rock-salt TiN(001). It's strained by +2.5% and −3.0% in the plane, to fit the oxide, which has r²SCAN's lattice. The oxide has 8 O atoms beyond its formula for each interface. From interface 1 to 2, its planes of 8 cations have 16, 16, 16, 16, 16, 16, 16 and 16 O atoms before, between and after them. The learned potential PET-MAD annealed its faces from 2200 K, with springs that kept the electrode whole and the layers from mixing. r²SCAN took the lowest of 3 such stacks, tried 14 local disturbances on it (none of the last round lowered it by over 0.06 eV), and relaxed its atoms and period. It is one model, and a real interface has many structures.", "method": "Plane-wave PAW DFT, with waves that fade out about a cutoff of 510 eV and end at 561, a shifted 2×2×1 k-mesh and 0.2 eV of Gaussian smearing, extrapolated to none. The meta-GGA r²SCAN and the screened hybrid HSE06 each relaxed all the atoms, and the meta-GGA LAK is a single point on r²SCAN's structures. Each functional's last run had a search for lower electronic states, and a free spin unless a note says otherwise. A hybrid gives the oxide the widest gap of these, and is the least suited to the metal. The learned potential PET-MAD relaxed 11 starts at this site. r²SCAN relaxed 2 of the resulting forms and the unrelaxed site, and then the lowest with its ions moved as for a higher and a lower charge. HSE06 began from r²SCAN's lowest, from any near rival of another charge, from the unrelaxed site, and with those moves if a level lay near the Fermi level. Before r²SCAN's lowest form was chosen, another learned potential relaxed 64 distortions of the best so far, which gave no new form to try. The lattice is the clean stack's. Every formation energy includes r²SCAN's step to a 4×4×1 mesh, which is −0.00 eV. The oxide's band edges are its bulk's in the same functional, lined up by the potential at its inner atoms. The cell is neutral, so any charge on the defect comes from the electrodes, whose Fermi level sets it. Every value is for this cell's 9.4 × 10¹³ defects per cm², with no correction to a lone defect. Inside the oxide that density favours smaller charges, lowers a positive defect's levels and raises a negative one's. No value has vibrations or temperature.", "known_errors": "Against 10 measured barriers for electrons, in stacks with stoichiometric interfaces, HSE06 was 1.34 eV off on average (42% of their size), mostly too low. That failed our check, as it did no better between like cases than predicting no change. Against 8 measured barriers for electrons, in stacks with oxidised interfaces, HSE06 was 0.80 eV off on average (25% of their size), mostly too low. That failed our check, as it did no better between like cases than predicting no change. A defect's shift of the barrier had the measured sign in 9 of 9 cases in HSE06, as a median over sites, though 7 of those medians were under 0.1 eV. No formation energy or size of a shift was checked. Where this model's barriers differ from a real gate's, a defect inside the oxide can take another charge there, and its energy differs by about its charge times that. In r²SCAN, doubling the cell's area (at one k-point) lowered the formation energies of charged defects inside the oxide by 0.07 to 0.21 eV in HfO₂ (four cases, averaging 3.5% of their mean size) and by 0.4 to 0.5 eV in SiO₂ (three, 23%). It moved two in amorphous Al₂O₃ by −0.1 and +0.7 eV, the second of which had rebuilt the small cell's glass, and two at an interface by up to 0.06 eV. A harder search, from other random starts, agreed within 0.02 eV in 22 of 23 sampled cases, and lowered one O vacancy in a glass by 1.4 eV (23%). Both used only PET-MAD. Further starts from another learned potential lowered 5 of 50 cases by over 0.1 eV, by a median of 0.4 eV (19%) and up to 4.8, and the method says whether this case had those. No search annealed, so a lower form can still be missed, above all in a glass.", "notes": ["It's only metastable here: a relaxation in which the vacancy hopped or its surroundings rebonded gave a lower formation energy, of about 2.63 eV in HSE06 and about 2.93 eV in r²SCAN.", "In r²SCAN a level near it lies at the Fermi level and is partly filled, so its charge there isn't a whole one, and depends on the smearing and on this density of defects."], "conventions": "A formation energy exchanges atoms with O₂ molecules. Edges and peaks count from the Fermi level, and the near atoms' places from the defect, with z rising through the oxide from interface 1 to 2. The barrier runs from the Fermi level to the oxide's conduction edge, and HSE06's is for its own relaxed stack. The bands' shift fades towards a far electrode because the two are shorted. A peak is one in the density of Kohn–Sham states on the oxide's atoms near the defect, between −5 and +2.8 eV, and isn't a charge transition level. An orbital of both spins that lay wholly on those atoms would count as two states. The defect's charge state counts from the clean site, and is inferred from the count of electrons, the spin and the electrode's gain of Bader electrons, where those agree. Other charge states are given if they were found within 0.7 eV in r²SCAN, or 0.35 in HSE06. The electrode's gain is a tenth to four fifths of the charge, since the oxide's polarisation offsets part of it, and its outer layer can take part. The energy of moving this site's O atom elsewhere is the vacancy's formation energy plus that of the O in its new place, in a separate cell with r²SCAN's structure, so the two don't interact. A negative scavenging energy means that the electrode's interior would take it. An O that is added at the interface often takes another's site and pushes that one along it or into the oxide, so its energy depends on this model's structure.", "the_site_in_the_clean_stack_in_r²SCAN": [{"atom": "O241", "bonds_angstrom": ["Hf 2.08", "Hf 2.15", "Hf 2.24", "Hf 2.26"], "bader_charge": -1.39}], "formation_energy_eV": {"HSE06": 6.45, "LAK": 6.66, "r²SCAN": 6.74}, "inferred_charge_state": {"HSE06": "0", "LAK": "0", "r²SCAN": "not clear"}, "scavenging_energies_eV": {"on an inner site of the electrode's N, which is pushed towards the interface or into it": {"HSE06": 5.87, "LAK": 6.08, "r²SCAN": 6.04}, "in a vacancy of N that the electrode already has": {"HSE06": 1.7, "LAK": 1.47, "r²SCAN": 1.55}}, "moving_its_O_to_the_nearer_interface_eV": {"HSE06": 4.18, "LAK": 4.4, "r²SCAN": 4.43}, "electron_barrier_of_the_clean_interface_eV": {"HSE06": 2.16, "LAK": 2.04, "r²SCAN": 1.93}, "agreement_of_the_functionals": {"formation_energy": "the same sign in all, with a spread of 0.29 eV, or 4% of its mean size"}, "relaxed_structure": {"HSE06": {"bonds_angstrom": {"Hf253": {"O269": 2.01, "O245": 2.05, "O268": 2.08, "O263": 2.23, "O238": 2.26, "O257": 2.27}, "Hf231": {"O248": 2.03, "O223": 2.07, "O235": 2.13, "O220": 2.17, "O238": 2.2, "O215": 2.25}, "Hf225": {"O210": 2.03, "O233": 2.07, "O237": 2.11, "O221": 2.12, "O215": 2.13, "O219": 2.27}, "Hf251": {"O235": 2.03, "O259": 2.08, "O263": 2.09, "O247": 2.14, "O237": 2.14, "O267": 2.25}}, "distances_across_the_vacancy_angstrom": {"Hf253–Hf231": {"now": 3.35, "clean": 3.41}, "Hf231–Hf251": {"now": 3.43, "clean": 3.45}, "Hf225–Hf251": {"now": 3.48, "clean": 3.47}, "Hf231–Hf225": {"now": 3.47, "clean": 3.48}, "Hf253–Hf251": {"now": 3.47, "clean": 3.52}, "Hf253–Hf225": {"now": 3.87, "clean": 3.92}}, "largest_move_of_a_host_atom_angstrom": {"within 5 Å": 0.06, "beyond": 0.02}, "near_atoms_angstrom": {"Hf253": [1.19, 0.9, 1.4], "Hf231": [1.24, -1.36, -1.07], "Hf225": [-1.34, 0.91, -1.52], "Hf251": [-1.42, -1.37, 1.11], "O235": [-0.49, -2.4, -0.37], "O263": [-0.18, -0.46, 2.52], "O237": [-2.57, 0.01, -0.06], "O238": [2.64, 0.02, -0.09], "O215": [-0.14, -0.48, -2.6], "O233": [-1.21, 2.55, -0.27], "O245": [1.45, 2.58, 0.27], "O221": [0.33, 1.98, -2.24], "O248": [2.15, -2.44, 0.4], "O269": [0.1, 1.99, 2.67], "O268": [2.44, -0.37, 2.48], "O220": [2.51, -0.48, -2.59], "O267": [-2.8, -0.31, 2.54], "O219": [-2.79, -0.48, -2.58], "O247": [-3.13, -2.42, 0.39], "O223": [1.2, -3.09, -2.21], "O259": [-1.54, -3.03, 2.36], "O210": [-2.3, 1.97, -2.97], "O257": [2.71, 2.16, 2.52]}}, "r²SCAN": {"bonds_angstrom": {"Hf253": {"O269": 2.01, "O245": 2.04, "O268": 2.07, "O263": 2.23, "O238": 2.25, "O257": 2.26}, "Hf231": {"O248": 2.02, "O223": 2.06, "O235": 2.13, "O220": 2.16, "O238": 2.2, "O215": 2.24}, "Hf225": {"O210": 2.02, "O233": 2.07, "O237": 2.1, "O221": 2.12, "O215": 2.13, "O219": 2.27}, "Hf251": {"O235": 2.03, "O259": 2.08, "O263": 2.09, "O247": 2.13, "O237": 2.14, "O267": 2.25}}, "distances_across_the_vacancy_angstrom": {"Hf253–Hf231": {"now": 3.35, "clean": 3.41}, "Hf231–Hf251": {"now": 3.45, "clean": 3.45}, "Hf225–Hf251": {"now": 3.49, "clean": 3.47}, "Hf231–Hf225": {"now": 3.48, "clean": 3.48}, "Hf253–Hf251": {"now": 3.48, "clean": 3.52}, "Hf253–Hf225": {"now": 3.87, "clean": 3.9}}, "largest_move_of_a_host_atom_angstrom": {"within 5 Å": 0.07, "beyond": 0.02}}}, "electrons": {"HSE06": {"oxide_edges_nearest_the_defect_in_the_clean_stack_eV": {"valence": -3.52, "conduction": 2.16}, "those_edges_as_the_layer_of_defects_shifts_them_eV": {"valence": -3.53, "conduction": 2.15}, "peaks_that_it_adds_in_that_gap": [{"eV": -0.65, "state": "filled", "states_on_the_near_atoms": 1.8, "mostly_on": ["Hf253", "Hf231", "Hf251", "Hf225"]}], "bader_electrons_gained_by_the_electrode": -0.01, "bader_charges": {"Hf253": 2.33, "Hf231": 2.19, "Hf225": 2.63, "Hf251": 2.61}, "their_changes_from_the_clean_stack": {"Hf253": -0.42, "Hf231": -0.58, "Hf225": -0.14, "Hf251": -0.17}, "spin_on_the_near_atoms_muB": 0.0, "shift_of_the_oxide's_bands_eV_by_distance_from_that_interface": {"4 Å": 0.0, "9 Å": 0.0, "12 Å": 0.0, "15 Å": 0.0, "18 Å": 0.0}}, "LAK": {"oxide_edges_nearest_the_defect_in_the_clean_stack_eV": {"valence": -2.76, "conduction": 2.04}, "those_edges_as_the_layer_of_defects_shifts_them_eV": {"valence": -2.75, "conduction": 2.05}, "peaks_that_it_adds_in_that_gap": [{"eV": -0.27, "state": "filled", "states_on_the_near_atoms": 1.8, "mostly_on": ["Hf253", "Hf231", "Hf251", "Hf225"]}], "bader_electrons_gained_by_the_electrode": 0.02, "bader_charges": {"Hf253": 2.3, "Hf231": 2.21, "Hf225": 2.65, "Hf251": 2.64}, "their_changes_from_the_clean_stack": {"Hf253": -0.47, "Hf231": -0.56, "Hf225": -0.13, "Hf251": -0.15}, "spin_on_the_near_atoms_muB": 0.0, "shift_of_the_oxide's_bands_eV_by_distance_from_that_interface": {"4 Å": 0.02, "9 Å": 0.01, "12 Å": 0.01, "15 Å": 0.0, "18 Å": 0.0}}, "r²SCAN": {"oxide_edges_nearest_the_defect_in_the_clean_stack_eV": {"valence": -2.65, "conduction": 1.93}, "those_edges_as_the_layer_of_defects_shifts_them_eV": {"valence": -2.7, "conduction": 1.89}, "peaks_that_it_adds_in_that_gap": [{"eV": -0.23, "state": "at the Fermi level", "states_on_the_near_atoms": 1.8, "mostly_on": ["Hf253", "Hf231", "Hf251", "Hf225"]}], "bader_electrons_gained_by_the_electrode": 0.03, "bader_charges": {"Hf253": 2.29, "Hf231": 2.21, "Hf225": 2.59, "Hf251": 2.57}, "their_changes_from_the_clean_stack": {"Hf253": -0.42, "Hf231": -0.51, "Hf225": -0.14, "Hf251": -0.16}, "spin_on_the_near_atoms_muB": 0.0, "shift_of_the_oxide's_bands_eV_by_distance_from_that_interface": {"4 Å": -0.02, "9 Å": -0.04, "12 Å": -0.04, "15 Å": -0.03, "18 Å": -0.02}}}, "run_times": ["search of the defect's forms with the learned potential PET-MAD, 5 runs (303 to 305 atoms): 111 to 562 s each on 16 vCPUs (AMD EPYC, Intel Xeon).", "relaxation with r²SCAN, 20 runs (303 to 305 atoms): 142 to 1,295 s each on 16 vCPUs (AMD EPYC, Intel Xeon).", "single point with r²SCAN, 12 runs (303 to 305 atoms): 286 to 1,494 s each on 32 vCPUs (AMD EPYC, Intel Xeon).", "relaxation with r²SCAN, 5 runs (303 atoms): 524 to 4,891 s each on 32 vCPUs (AMD EPYC, AMD EPYC 9755, Intel Xeon).", "relaxations with a learned potential, and not DFT, 5 runs (303 to 305 atoms): 11 to 12 s each on one shared H100.", "single point with HSE06, 6 runs (303 to 305 atoms): 528 to 1,421 s each on one H200.", "relaxation with HSE06 (304 atoms): 57 s on one H200.", "relaxation with HSE06, 4 runs (303 atoms): 1,612 to 5,470 s each on 60 vCPUs (AMD EPYC, Intel Xeon).", "relaxation with HSE06 (303 atoms): 81 s on one H100.", "single point with HSE06 (303 atoms): 573 s on one H100.", "single point with LAK, 6 runs (303 to 305 atoms): 719 to 2,718 s each on 32 vCPUs (AMD EPYC, Intel Xeon).", "survey of an interstitial's places with the learned potential PET-MAD, 2 runs (305 atoms): 151 to 242 s each on 16 vCPUs (Intel Xeon).", "single point with PBEsol, 5 runs (303 to 305 atoms): 434 to 778 s each on 32 vCPUs (AMD EPYC, Intel Xeon)."]}